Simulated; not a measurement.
{"material": "amorphous SiO₂/largely crystalline HfO₂ with an oxide layer of 50% In and 50% Sc", "family": "dipole layers between amorphous silica and largely crystalline hafnia", "design": {"dopant": "In", "codopant": "Sc", "share": 50}, "added_cations_1e14_per_cm2": {"In": 3.63, "Sc": 3.63}, "method": "Learned potentials made this structure. NEP89 quenched the two films, and PET-MAD relaxed them, and then, with every mass set to 25 u, melted the middle of the stack at 5000 K, held it at 3200 K for 4.5 ps, cooled it to 1400 K in 9 ps and then to 100 K, and relaxed it. r²SCAN at 500 eV (PAW, Γ point, dipole correction) then relaxed it for up to 12 steps, towards 0.12 eV/Å. Atoms tagged 0 stayed where the potentials put them, and those tagged 2 moved as one body. The undoped stacks' and crystalline oxides' values were calculated beforehand in the DFT code, with the same PAW files. A threshold shift is the vacuum step of a blank, which is the same stack with a layer of HfO₂, less this stack's.", "check_against_measurements": "This method missed its check: for six elements, differences between mean shifts were 0.32 V off, where 0.25 was allowed and predicting no change gives 0.44. That supports a large change's direction, and not its size. The other quantities are unchecked. No measured shift was compared for In. Measured with Sc alone, in other stacks: −0.05 V for a whole film of its oxide, with fixed charge taken out (Adachi et al., ECS Transactions 11(4), 157, 2007).", "limits": "There is no silicon channel, gate metal or fixed charge, and the layer was put at the interface by hand. The potentials have no explicit long-range electrostatics. PET-MAD's energies favour large dipoles more than r²SCAN's do, so it probably exaggerates differences between layers. The slab's free faces can set its gap. The melt's height is fixed by an assumed volume for each oxide, which the added thickness mostly repeats.", "note": "This is one small glass. Its step scatters from glass to glass by 0.6 to 1.2 V, depending on the layer, so only the mean of many is a prediction. A state's shares are as the DFT code divides it among the atoms, and another division would give other shares.", "zero_of_the_shifts": "The blank only adds HfO₂ to HfO₂, which should shift nothing, yet its vacuum step lies 0.26 ± 0.05 V from that of the stack with no layer, for an unknown cause. So the zero of these shifts is unsure by about that much, and those from the blank were mostly more negative than the measured ones. This layer's mean shift is negative from the blank and positive from the stack with no layer, so the calculation doesn't show which way it moves a threshold.", "threshold_shift_of_all_cells_V": {"mean": -0.08, "standard_error": 0.066, "cells": 127, "mean_from_the_stack_with_no_layer": 0.192}, "r2SCAN": {"vacuum_step_hafnia_less_silica_eV": -0.916, "slab_gap_eV": 3.213, "highest_filled_state_shares": {"Si": 0.0, "O": 0.94, "Hf": 0.04, "Sc": 0.0, "In": 0.01}, "lowest_empty_state_shares": {"Si": 0.02, "O": 0.56, "Hf": 0.05, "Sc": 0.06, "In": 0.3}, "threshold_shift_V": -1.105, "largest_force_left_eV_per_angstrom": 0.106, "dopants": {"In": {"effective_coordination_number": 4.94, "oxygen_bond_angstrom": 2.137, "share_of_its_oxygens_on_Si": 0.26, "share_of_its_oxygens_on_Hf": 0.74}, "Sc": {"effective_coordination_number": 3.98, "oxygen_bond_angstrom": 1.989, "share_of_its_oxygens_on_Si": 0.79, "share_of_its_oxygens_on_Hf": 0.21}}, "Si_O_Si_bridges": 40, "oxygens_on_one_Si": 16, "O_O_bonds": 0}, "structure_from_the_learned_potentials": {"cell_angstrom": [10.5, 10.5, 29.0], "elements": "Si O O Si O O Si O O O O O O O O O O O Si Si O Si O O O O Si Si O O Si O O Si Si O Si O Si Si O O O O Si Si O O O O O O O Si Si O O O Si Si Si O O Si O O O Si O O O Si O Hf Hf O Hf O O O Hf O O Hf O O O O O O Hf Hf Hf O O O O Hf O Hf Hf O O Hf Hf O O Hf O Hf Hf O Hf O Hf O Hf O O O O O Hf O O Hf O O O Hf O O O O O O O O O O O Hf O Hf O Sc O In In Sc O O In O O O O In O O Sc Sc O O", "tags": "11011001011100100110111101100100010001010000011110010010001101101000101011122212211221222112121122221112122112222112111122112212112121122122111211111111111111111111", "positions_angstrom": [[4.072, 2.095, 15.354], [3.436, 6.619, 9.944], [6.627, 9.704, 5.488], [10.232, 2.323, 11.869], [2.156, 6.688, 12.417], [6.718, 4.893, 7.682], [4.509, 2.993, 8.395], [5.891, 2.922, 9.256], [7.6, 8.615, 7.78], [3.205, 10.402, 13.345], [7.499, 4.303, 14.11], [6.485, 0.593, 12.336], [5.556, 5.339, 5.345], [1.045, 4.351, 6.006], [4.221, 9.839, 9.963], [8.348, 3.036, 8.345], [1.243, 9.675, 5.619], [7.509, 4.778, 10.211], [1.493, 6.813, 13.904], [0.204, 8.68, 6.396], [6.12, 5.785, 12.229], [7.922, 0.069, 11.708], [2.934, 2.339, 14.195], [1.111, 7.613, 10.224], [4.457, 6.346, 7.464], [9.061, 1.197, 11.585], [7.214, 6.117, 11.057], [7.862, 9.688, 6.565], [9.864, 2.401, 6.308], [1.55, 4.961, 10.487], [4.021, 10.445, 8.505], [7.293, 3.114, 5.897], [2.915, 6.08, 5.372], [0.431, 4.297, 9.487], [3.371, 5.82, 8.527], [4.822, 3.277, 6.816], [7.117, 3.914, 8.926], [7.517, 9.879, 10.284], [1.555, 5.878, 6.261], [6.478, 5.527, 13.799], [3.652, 4.265, 8.945], [3.831, 10.454, 5.384], [1.917, 5.953, 7.842], [3.85, 1.557, 8.594], [6.113, 4.17, 6.343], [2.623, 1.421, 12.876], [6.72, 7.338, 10.075], [9.151, 8.01, 9.752], [10.014, 2.005, 18.088], [1.891, 1.73, 6.237], [5.171, 9.845, 7.523], [2.014, 5.542, 14.769], [8.015, 0.734, 7.054], [0.844, 2.901, 6.742], [2.075, 6.46, 10.83], [9.223, 9.119, 5.887], [2.683, 10.059, 7.669], [0.941, 3.118, 8.355], [10.496, 7.496, 9.076], [7.666, 8.496, 9.406], [2.395, 0.167, 6.182], [9.938, 3.228, 13.153], [8.316, 9.546, 12.94], [8.362, 2.306, 6.874], [1.11, 1.508, 12.278], [4.749, 7.971, 5.466], [0.517, 7.113, 6.004], [4.431, 6.442, 5.85], [10.197, 5.76, 8.928], [0.293, 8.938, 8.002], [10.21, 3.27, 10.54], [5.069, 9.499, 5.924], [10.438, 5.665, 17.99], [6.515, 2.177, 19.444], [9.087, 3.916, 18.21], [3.68, 9.096, 21.836], [4.798, 7.348, 22.124], [6.163, 0.345, 23.597], [3.697, 0.675, 16.086], [3.679, 5.602, 21.836], [4.796, 0.347, 22.122], [7.591, 7.493, 19.635], [1.863, 8.246, 14.523], [7.461, 9.09, 23.225], [3.68, 2.099, 21.834], [10.273, 7.35, 20.0], [8.931, 5.594, 21.836], [6.207, 2.091, 21.638], [8.605, 0.341, 23.647], [3.652, 1.753, 11.681], [3.359, 9.27, 15.343], [2.213, 9.095, 23.229], [1.015, 9.143, 19.547], [3.356, 3.849, 23.648], [3.987, 7.428, 16.075], [5.149, 3.981, 19.868], [8.605, 3.839, 23.646], [4.795, 3.85, 22.122], [8.61, 7.343, 23.653], [7.458, 2.09, 23.223], [3.811, 7.465, 18.272], [5.059, 0.253, 20.022], [10.231, 9.081, 17.964], [2.21, 2.097, 23.224], [1.246, 5.565, 19.521], [0.914, 3.848, 23.598], [8.932, 9.09, 21.836], [9.105, 7.291, 18.275], [7.424, 2.731, 17.638], [10.049, 7.342, 22.128], [10.045, 3.842, 22.123], [0.961, 9.086, 21.645], [7.46, 5.592, 23.225], [10.325, 0.292, 20.061], [6.415, 9.182, 19.568], [3.362, 7.35, 23.655], [0.992, 1.997, 19.512], [2.854, 5.56, 17.832], [2.708, 9.17, 17.443], [2.333, 0.146, 19.746], [6.209, 9.089, 21.641], [6.168, 7.343, 23.598], [3.716, 0.358, 18.305], [7.522, 0.318, 19.1], [6.164, 3.846, 23.596], [2.21, 5.598, 23.228], [5.2, 9.087, 17.96], [0.957, 2.091, 21.64], [5.402, 6.125, 17.672], [3.609, 5.421, 15.868], [6.208, 5.593, 21.64], [8.528, 6.513, 11.911], [0.958, 5.591, 21.642], [10.364, 6.602, 13.976], [10.291, 3.863, 19.931], [3.356, 0.349, 23.647], [8.93, 2.09, 21.832], [2.259, 7.422, 19.554], [0.919, 7.342, 23.604], [0.914, 0.347, 23.598], [2.379, 1.91, 18.041], [6.494, 5.635, 19.447], [5.023, 7.34, 19.964], [10.046, 0.342, 22.123], [8.169, 0.862, 15.656], [7.481, 2.793, 15.711], [3.929, 3.454, 16.256], [8.957, 0.227, 17.55], [6.723, 0.109, 14.421], [8.772, 7.675, 13.38], [7.929, 8.489, 17.018], [2.207, 3.821, 19.808], [6.226, 7.635, 16.252], [5.395, 9.144, 14.87], [9.226, 3.82, 16.067], [5.119, 5.375, 14.608], [5.034, 1.924, 18.148], [3.686, 3.557, 18.421], [7.652, 3.902, 19.775], [5.638, 1.958, 14.899], [9.545, 4.622, 14.352], [4.579, 0.098, 11.686], [7.913, 5.644, 17.922], [7.259, 6.863, 14.46]]}, "structure_after_r2SCAN": {"cell_angstrom": [10.5, 10.5, 29.0], "elements": "Si O O Si O O Si O O O O O O O O O O O Si Si O Si O O O O Si Si O O Si O O Si Si O Si O Si Si O O O O Si Si O O O O O O O Si Si O O O Si Si Si O O Si O O O Si O O O Si O Hf Hf O Hf O O O Hf O O Hf O O O O O O Hf Hf Hf O O O O Hf O Hf Hf O O Hf Hf O O Hf O Hf Hf O Hf O Hf O Hf O O O O O Hf O O Hf O O O Hf O O O O O O O O O O O Hf O Hf O Sc O In In Sc O O In O O O O In O O Sc Sc O O", "tags": "11011001011100100110111101100100010001010000011110010010001101101000101011122212211221222112121122221112122112222112111122112212112121122122111211111111111111111111", "positions_angstrom": [[3.759, 2.457, 15.085], [3.422, 6.64, 9.93], [6.627, 9.704, 5.488], [9.95, 2.522, 11.712], [2.067, 6.824, 12.368], [6.718, 4.893, 7.682], [4.509, 2.993, 8.395], [5.898, 2.91, 9.238], [7.6, 8.615, 7.78], [2.864, 10.697, 13.172], [7.135, 4.573, 13.843], [6.264, 0.81, 12.153], [5.556, 5.339, 5.345], [1.045, 4.351, 6.006], [4.176, 9.834, 9.962], [8.348, 3.036, 8.345], [1.243, 9.675, 5.619], [7.418, 4.819, 10.204], [1.238, 7.088, 13.757], [0.204, 8.68, 6.396], [5.802, 5.991, 11.999], [7.7, 0.268, 11.554], [2.69, 2.698, 13.868], [1.094, 7.673, 10.178], [4.457, 6.346, 7.464], [8.805, 1.409, 11.346], [7.043, 6.186, 10.966], [7.862, 9.688, 6.565], [9.864, 2.401, 6.308], [1.502, 5.029, 10.444], [4.021, 10.445, 8.505], [7.293, 3.114, 5.897], [2.915, 6.08, 5.372], [0.395, 4.4, 9.41], [3.371, 5.82, 8.527], [4.822, 3.277, 6.816], [7.117, 3.914, 8.926], [7.375, 9.969, 10.175], [1.555, 5.878, 6.261], [6.147, 5.821, 13.577], [3.652, 4.265, 8.945], [3.831, 10.454, 5.384], [1.917, 5.953, 7.842], [3.85, 1.557, 8.594], [6.113, 4.17, 6.343], [2.364, 1.703, 12.621], [6.661, 7.396, 9.95], [9.123, 8.12, 9.804], [9.634, 2.465, 17.774], [1.891, 1.73, 6.237], [5.171, 9.845, 7.523], [1.704, 5.883, 14.717], [8.015, 0.734, 7.054], [0.844, 2.901, 6.742], [2.046, 6.524, 10.793], [9.223, 9.119, 5.887], [2.683, 10.059, 7.669], [0.941, 3.118, 8.355], [10.443, 7.575, 9.075], [7.632, 8.564, 9.39], [2.395, 0.167, 6.182], [9.573, 3.366, 13.009], [8.12, 9.799, 12.806], [8.362, 2.306, 6.874], [0.849, 1.754, 12.066], [4.749, 7.971, 5.466], [0.517, 7.113, 6.004], [4.431, 6.442, 5.85], [10.161, 5.866, 8.852], [0.293, 8.938, 8.002], [10.012, 3.506, 10.425], [5.069, 9.499, 5.924], [10.051, 6.101, 17.68], [6.137, 2.608, 19.138], [8.701, 4.369, 17.89], [3.26, 9.529, 21.521], [4.378, 7.781, 21.81], [5.743, 0.778, 23.282], [3.338, 1.051, 15.821], [3.259, 6.034, 21.522], [4.375, 0.78, 21.807], [7.184, 7.936, 19.281], [1.501, 8.581, 14.274], [7.041, 9.523, 22.911], [3.26, 2.532, 21.52], [9.859, 7.787, 19.679], [8.511, 6.027, 21.522], [5.787, 2.524, 21.324], [8.185, 0.774, 23.332], [3.421, 1.899, 11.427], [2.986, 9.642, 15.09], [1.793, 9.528, 22.914], [0.621, 9.558, 19.239], [2.936, 4.282, 23.334], [3.61, 7.823, 15.809], [4.752, 4.412, 19.574], [8.185, 4.272, 23.331], [4.375, 4.283, 21.808], [8.19, 7.776, 23.338], [7.038, 2.523, 22.908], [3.405, 7.877, 18.009], [4.635, 0.642, 19.71], [9.86, 9.488, 17.634], [1.79, 2.53, 22.91], [0.849, 5.981, 19.226], [0.494, 4.28, 23.284], [8.512, 9.523, 21.521], [8.714, 7.71, 17.942], [7.029, 3.169, 17.341], [9.629, 7.775, 21.813], [9.625, 4.275, 21.808], [0.541, 9.519, 21.33], [7.04, 6.024, 22.911], [9.898, 0.714, 19.72], [6.005, 9.61, 19.269], [2.942, 7.782, 23.34], [0.585, 2.426, 19.209], [2.478, 5.961, 17.633], [2.31, 9.57, 17.195], [1.919, 0.579, 19.461], [5.789, 9.522, 21.326], [5.748, 7.776, 23.284], [3.31, 0.771, 18.029], [7.117, 0.74, 18.79], [5.744, 4.278, 23.282], [1.79, 6.031, 22.914], [4.833, 9.479, 17.635], [0.537, 2.524, 21.326], [4.983, 6.488, 17.368], [3.351, 5.781, 15.713], [5.788, 6.026, 21.326], [8.287, 6.557, 11.928], [0.538, 6.024, 21.328], [10.119, 6.855, 13.724], [9.883, 4.31, 19.617], [2.936, 0.782, 23.332], [8.51, 2.523, 21.518], [1.855, 7.846, 19.28], [0.499, 7.775, 23.289], [0.494, 0.78, 23.283], [1.977, 2.326, 17.749], [6.102, 6.05, 19.15], [4.626, 7.767, 19.656], [9.626, 0.774, 21.808], [7.887, 1.242, 15.417], [7.177, 3.152, 15.424], [3.576, 3.8, 15.991], [8.636, 0.66, 17.321], [6.428, 0.43, 14.275], [8.512, 7.938, 13.246], [7.587, 8.865, 16.609], [1.797, 4.23, 19.551], [5.848, 7.998, 15.968], [5.028, 9.494, 14.55], [8.87, 4.264, 15.77], [4.794, 5.71, 14.392], [4.639, 2.334, 17.881], [3.279, 3.947, 18.172], [7.255, 4.337, 19.476], [5.328, 2.286, 14.663], [9.184, 4.93, 13.996], [4.351, 0.25, 11.631], [7.504, 6.07, 17.609], [6.926, 7.157, 14.227]]}, "run_times": ["melt and quench of 2 cells with the learned potential PET-MAD, 64 runs (164 atoms): 2,557 to 7,213 s each on 4 vCPUs (AMD EPYC, Intel Xeon).", "r²SCAN relaxation, 128 runs (164 atoms): 101 to 719 s each on 16 vCPUs (AMD EPYC, Intel Xeon).", "HSE06 single point, 4 runs (164 atoms): 594 to 761 s each on 16 vCPUs (AMD EPYC, Intel Xeon)."]}